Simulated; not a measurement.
{"formula": "YScCS", "space_group": "R3m", "property": "optical response and colour of a metal", "method": {"name": "r²SCAN", "program": "dft", "known_error": "In our tests on 21 metals, its reflectance near 633 nm missed the measured one by 4 percentage points in the median, but by 19 to 28 in copper, TiN and AuAl₂, and in an earlier test by 38 in VN."}, "notes": ["The spectrum is that of independent particles, without local fields or spin–orbit coupling. The free electrons' damping isn't calculated, but taken as 0.1 eV. The transitions between bands are smeared by 0.1 eV, and their lifetimes, which would smooth peaks and dips, are left out.", "A reflectance is a flat surface's at normal incidence, and the colour is that of its mirror reflection in daylight. They and ε are means over polarisations. The film is free-standing and has that mean ε, and the sunlight is AM1.5G. The sphere is far smaller than the wavelength, and a value for a range is a mean over photon energy. The dip is the lowest clear local minimum from 390 to 750 nm, and its place is only rough."], "caution": "Some of these results are doubtful; see the notes after them.", "structure": {"cell": {"a": 3.591, "c": 18.405}, "sites": [["Y", "3a", 0, 0, 0], ["Sc", "3a", 0, 0, 0.4729], ["C", "3a", 0, 0, 0.7399], ["S", "3a", 0, 0, 0.2306]], "relaxed_in": "r²SCAN", "starting_structure": "a calculated one from the Alexandria database"}, "values": {"unscreened_plasma_energy_of_free_electrons_eV": null, "polarisation_of_plasmon_and_onset": "none, as they are those of the mean ε", "lowest_plasmon_eV": null, "interband_onset_eV": 0.51, "reflectance_percent": {"450 nm": 31, "550 nm": 36, "633 nm": 35, "650 nm": 35}, "permittivity_at_633_nm": {"ε1": 11, "ε2": 8.3}, "dip_in_reflectance": {"wavelength_nm": 410, "reflectance_percent": 25}, "interband_ε2": {"0.5 eV": 0.79, "0.75 eV": 5.1, "1 eV": 7.3, "1.25 eV": 7.1, "1.5 eV": 7.0, "2 eV": 8.5, "3 eV": 5.1, "5 eV": 8.1}, "colour_CIELAB": {"L*": 66, "a*": -2, "b*": 6, "C*": 6}, "sunlight_absorbed_by_an_opaque_piece_percent": 65, "daylight_through_a_10_nm_film_percent": 41, "width_of_hyperbolic_range_eV": 0.0, "absorption_of_a_small_sphere_in_water_um2_per_um3": {"400 to 700 nm": 12, "700 to 1350 nm": 3.5}, "mean_interband_ε2_from_800_to_2500_nm": 6.0}, "ground_state": {"method": "r²SCAN", "program": "dft", "energy_above_hull_meV_per_atom": 33, "magnetic_order": "none"}, "notes_on_the_results": {"notes": ["In this method it is a semimetal, whose few free carriers depend on how the Fermi level is smeared. Their plasma energy comes out about 0.2 eV, which is too rough to count as a value, and the plasmon gets none either.", "Up to 8 eV, the mean ε₂ of the transitions between bands has local peaks of 9.5 at 2.2 eV, 9.2 at 4.7 eV and 8.1 at 6.0 eV. It first reaches 1 at 0.51 eV.", "Between 0.5 and 5 eV, a small sphere of it in water absorbs with its most prominent peak at 2.84 eV, where its cross-section for each volume is 19 μm² per μm³ and ε is 3.7 + 6.4i for the polarisation that absorbs most. By 5 eV that cross-section has risen further, to 43. The sphere's plasmon needs ε₁ near −3.5 and a small ε₂.", "From 6.93 eV to 7.46 eV, ε₁ is negative for one polarisation and positive for another, and that is the widest of several such stretches. But to count as hyperbolic it has to be larger in size than ε₂ in both, and no such range is 0.05 eV wide. Within that stretch it comes nearest at 7.08 eV, where ε is −0.45 + 6.5i across c and 1.9 + 6.3i along c.", "The remaining notes are on the crystal's structure and ground state.", "The ground state's bands, in r²SCAN, touch or overlap only slightly, and that functional can close a real gap."]}, "run_times": {"this_property": ["r²SCAN single point with independent-particle optics (4 atoms, 864 k-points, 47 bands, k·p interpolation between the k-points): 29 s on 4 vCPUs (Intel Xeon)."]}}